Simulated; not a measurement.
{"step": "SiHI2* → SiHI* + I*", "face": "tetragonal WSi₂(112)", "about": "Part of a network of reactions for the thermal atomic layer deposition of WSi2 on itself. The slab was cut from the crystal at rev-vdW-DF2's lattice (a = 3.226, c = 7.858 Å), and is 8.4 Å thick, with its lowest 57% of atoms held and Si outermost. In rev-vdW-DF2 it had the lowest surface energy of 19 endings of 9 low-index faces that aren't polar, each in its smallest cell, at chemical potentials midway between those of the film's equilibria with its two neighbouring solids. In rev-vdW-DF2's tests of this slab with Cl, CO and an adatom, a finer k-mesh than the energies' moved an energy of adsorption by up to 0.005 eV (0.3%), a wider cell (where the site was the same) by 0.04 eV (2.4%), and more held layers by 0.09 eV (5.5%), where the percentages are of those energies' mean size. Its outer atoms shift off their symmetric places, in patterns that lie within 0.02 eV a cell of one another. The film is taken to be this form of the crystal, though it may grow in another, or be amorphous.", "method": "Plane-wave PAW DFT in our DFT code. rev-vdW-DF2 made the structures and vibrations, from starts that learned potentials proposed, and r²SCAN+rVV10, optB88-vdW and RPBE are single points on those structures. optB88-vdW is close kin to rev-vdW-DF2, so their agreement shows little, and RPBE has no dispersion, so it binds large fragments too weakly. A star marks what is adsorbed. Each fragment is alone in its cell on a clean face, where a film that grows is crowded and rough. Energies are electronic, with no zero-point energy unless they say so. The slab is W24Si60, with its lowest 48 atoms held, in a cell of 1.24 nm² by 25 Å, with a dipole correction. Its k-mesh is 2×2 shifted for structures and 3×3 for energies, which are extrapolated from a Gaussian smearing of 0.2 eV. Each energy had a search for lower electronic states. rev-vdW-DF2's also tested for a magnet, and the other methods have spin only where it found one. Wavenumbers are with the slab held still, so by the reduced mass the stretch of a bond to one of its atoms is too low, by up to about half where that atom is much the lighter. Reactants and products are each at their lowest found, and apart, from runs that aren't among those timed here. Atoms count as bonded within 1.22 times the sum of their covalent radii plus 0.1 Å, and hollows of different stacking aren't told apart.", "search": "The learned potential PET-MAD began 18 scans and 40 guesses with the bonds half made, and refined the lowest, which it also tried at 24 other places. Another learned potential climbed from 32 copies of the lowest tops. DFT tried 1 of the lowest paths, and a lower one may exist. Moves between sites and conformers are taken to be faster than the step. One calculator jumped between all these structures, which is the likely cause of any warning on its trajectory's energy.", "known_errors": ["Against 15 barriers of small molecules on Ru, Rh, Ir and NiAl, derived from measurements (three are those of functionals that match molecular beams, one of them RPBE), the mean absolute error was 0.41 eV (46% of the mean size) in rev-vdW-DF2, 0.50 (55%) in r²SCAN+rVV10, 0.35 (39%) in optB88-vdW and 0.16 (18%) in RPBE. On average rev-vdW-DF2 put the 7 from the gas 0.56 eV (77%) too low, the 5 splittings on the surface 0.29 eV (31%) too low and the 3 recombinations 0.28 eV (22%) too high. In rev-vdW-DF2, 29 differences between them of over 0.2 eV (0.87 on average) were 58% off, and 86% had the right sign. So rev-vdW-DF2 missed our pass mark (0.2 eV and 25%, with differences under 50% off and 85% right in sign). RPBE met it. Trends between faces are barely tested. No measured case had a halogen, a precursor or a large ligand, or was on Mo or a silicide.", "A random 162 steps were searched again on PET-MAD alone, about three times as hard and from another seed. In rev-vdW-DF2 its top was over 0.1 eV lower (about 14% of a typical barrier) in 24, and that much higher in 11. Only 10 of the lower ones were converged saddles that lead to the products, and those were at most 0.5 eV lower.", "As a test of the program alone, VASP made r²SCAN+rVV10 single points on the same structures for 1099 steps of smaller fragments without spin. Its barriers differed from our DFT code's by a mean 0.004 eV (0.6% of their mean size), and by at most 0.03."], "outcome": "On the lowest proposed path DFT couldn't converge this step's saddle, so the barrier is only an estimate, which may be too high or too low. The top is no stationary point: DFT relaxed it with its reacting coordinates held where PET-MAD's path was highest, and with springs on any other bond within the adsorbate that was about to part. ", "reaction_energy_eV": {"rev-vdW-DF2": -0.55, "r²SCAN+rVV10": -0.66, "optB88-vdW": -0.47, "RPBE": -0.49, "range": "0.19 eV, 35% of their mean size (0.19 eV without RPBE)", "signs": "agree"}, "in_rev-vdW-DF2": {"apart": {"SiHI2*": "Si to 1 Si", "I*": "I to 1 Si", "SiHI*": "Si to 1 Si and 1 W"}, "at_the_top": {"bonds_to_the_slab_Å": {"Si2–W(s)": [2.55], "Si2–Si(s)": [2.87, 2.89]}, "own_bonds_Å": {"I1–Si2": 2.57, "Si2–H3": 1.51, "Si2–I4": 2.56}, "bader_charge_e": -0.29, "bader_charges_e": {"I1": -0.45, "Si2": 1.22, "H3": -0.62, "I4": -0.43}, "work_function_eV": {"clean": 4.63, "with_it": 4.93}, "d_band_centre_of_the_bonded_atoms_when_clean_eV": -0.31, "largest_move_of_a_slab_atom_Å": 0.33, "wavenumbers_cm-1": "17i 26 29 58 66 90 219 280 309 576 708 2014"}}, "run_times": ["a search for a fragment's poses with the learned potential PET-MAD (88 atoms): 400 s on 16 vCPUs (Intel Xeon).", "a search for a step's saddles with the learned potential PET-MAD (88 atoms): 494 s on 16 vCPUs (AMD EPYC).", "rev-vdW-DF2 search for a saddle and its ends in our DFT code, with the learned potential PET-MAD choosing the steps, 2 runs (88 atoms): 1,678 to 1,787 s each on 16 vCPUs (Intel Xeon).", "rev-vdW-DF2 relaxation of a slab in our DFT code (84 atoms): 26 s on 16 vCPUs (AMD EPYC).", "rev-vdW-DF2 single point on a slab in our DFT code, with a search for lower electronic states, 3 runs (84 to 88 atoms): 16 to 514 s each on 16 vCPUs (AMD EPYC, Intel Xeon).", "r²SCAN+rVV10 single point on a slab in our DFT code, with a search for lower electronic states, 2 runs (84 to 88 atoms): 82 to 292 s each on 16 vCPUs (AMD EPYC, Intel Xeon).", "optB88-vdW single point on a slab in our DFT code, with a search for lower electronic states, 2 runs (84 to 88 atoms): 29 to 41 s each on 16 vCPUs (AMD EPYC).", "RPBE single point on a slab in our DFT code, with a search for lower electronic states, 2 runs (84 to 88 atoms): 19 to 29 s each on 16 vCPUs (AMD EPYC).", "searches for saddles and their ends with a learned potential, and not DFT (88 atoms): 20 s on one shared H100.", "rev-vdW-DF2 force constants of an adsorbate by finite differences in our DFT code (88 atoms): 623 s on 16 vCPUs (Intel Xeon)."]}